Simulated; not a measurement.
{"formula": "Sr5Ge3", "space_group": "I4/mcm", "property": "optical response and colour of a metal", "method": {"name": "r²SCAN", "program": "dft", "known_error": "In our tests on 21 metals, its reflectance near 633 nm missed the measured one by 4 percentage points in the median, but by 19 to 28 in copper, TiN and AuAl₂, and in an earlier test by 38 in VN."}, "notes": ["The spectrum is that of independent particles, without local fields or spin–orbit coupling. The free electrons' damping isn't calculated, but taken as 0.1 eV. The transitions between bands are smeared by 0.1 eV, and their lifetimes, which would smooth peaks and dips, are left out.", "A reflectance is a flat surface's at normal incidence, and the colour is that of its mirror reflection in daylight. They and ε are means over polarisations. The film is free-standing and has that mean ε, and the sunlight is AM1.5G. The sphere is far smaller than the wavelength, and a value for a range is a mean over photon energy. The dip is the lowest clear local minimum from 390 to 750 nm, and its place is only rough."], "caution": "Some of these results are doubtful; see the notes after them.", "structure": {"cell": {"a": 8.159, "c": 15.805}, "sites": [["Sr", "4c", 0, 0, 0], ["Sr", "16l", 0.1797, 0.6797, 0.1393], ["Ge", "4a", 0, 0, 0.25], ["Ge", "8h", 0.387, 0.887, 0]], "relaxed_in": "r²SCAN", "starting_structure": "a measured one from the Crystallography Open Database"}, "values": {"unscreened_plasma_energy_of_free_electrons_eV": null, "polarisation_of_plasmon_and_onset": "none, as they are those of the mean ε", "lowest_plasmon_eV": null, "interband_onset_eV": null, "reflectance_percent": {"450 nm": 51, "550 nm": 47, "633 nm": 41, "650 nm": 39}, "permittivity_at_633_nm": {"ε1": 15, "ε2": 11}, "dip_in_reflectance": {"wavelength_nm": 720, "reflectance_percent": 36}, "interband_ε2": {"0.5 eV": 3.6, "0.75 eV": 6.2, "1 eV": 6.6, "1.25 eV": 7.5, "1.5 eV": 11, "2 eV": 12, "3 eV": 12, "5 eV": 5.4}, "colour_CIELAB": {"L*": 74, "a*": -4, "b*": -4, "C*": 6}, "sunlight_absorbed_by_an_opaque_piece_percent": 59, "daylight_through_a_10_nm_film_percent": 25, "width_of_hyperbolic_range_eV": 0.0, "absorption_of_a_small_sphere_in_water_um2_per_um3": {"400 to 700 nm": 13, "700 to 1350 nm": 3.8}, "mean_interband_ε2_from_800_to_2500_nm": 7.2}, "ground_state": {"method": "r²SCAN", "program": "dft", "energy_above_hull_meV_per_atom": 7, "magnetic_order": "none"}, "notes_on_the_results": {"notes": ["In this method it is a semimetal, whose few free carriers depend on how the Fermi level is smeared. Their plasma energy comes out about 1.2 eV (1.4 across c and 0.6 along c), which is too rough to count as a value, and the plasmon gets none either.", "Up to 8 eV, the mean ε₂ of the transitions between bands has a local peak of 20 at 2.4 eV. It is already over 1 at 0.3 eV, the lowest energy that is looked at, so no onset is given.", "At 633 nm, depending on the polarisation, it reflects 38% across c and 46% along c, a contrast of 8 points.", "The absorption of a small sphere of it in water has no strong, clear peak between 0.5 and 5 eV, but rises to 79 μm² per μm³ by 5 eV. The sphere's plasmon needs ε₁ near −3.5 and a small ε₂."]}, "run_times": {"this_property": ["r²SCAN single point with independent-particle optics (16 atoms, 147 k-points, 190 empty bands): 43 min on 4 vCPUs (AMD EPYC)."]}}